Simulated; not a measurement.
{"formula": "C18H20CoN4O6", "space_group": "P-1", "property": "Bader charges", "method": {"name": "r²SCAN+rVV10, with Bader's analysis of the density", "program": "our DFT code", "known_error": "In our tests on over 100 crystals, our DFT code's and VASP's mean charges of an element differed by 0.01 e in the median, and by about 0.3 e at most, in perchlorates, where our DFT code's match a calculation with all the electrons."}, "notes": ["Sites are numbered by element in the order of the structure's list, and are given only where an element's atoms differ by 0.05 e or more.", "A Bader charge is not an oxidation state: in a salt it's usually smaller, and in an alloy it also counts how the atoms share the space.", "Our own script averages the atoms' charges, and gives any maximum of the density on a bond between two like atoms of a non-metal or metalloid to those atoms.", "The remaining notes are on the crystal's structure and ground state.", "Without a U, the gap in r²SCAN+rVV10 of a compound with moments on an open d shell can be several times too narrow.", "r²SCAN+rVV10 can choose the wrong magnetic order, or give one to a crystal that really has none."], "caution": "The crystal's structure or ground state is in some doubt; see the notes after the results.", "values": {"mean_charges_e": {"N": -1.33, "H": 0.23, "Co": 1.41, "C": 0.39, "O": -1.27}, "charges_of_unlike_sites_e": {"N1": -1.3, "N2": -1.36, "H1": 0.07, "H2": 0.09, "H3": 0.13, "H4": 0.63, "H5": 0.04, "H6": 0.62, "H7": 0.53, "H8": 0.04, "H9": 0.07, "H10": 0.04, "C1": -0.03, "C2": 0.41, "C3": -0.06, "C4": 1.13, "C5": 0.38, "C6": -0.03, "C7": 0.01, "C8": 1.69, "C9": 0.0}, "mean_basin_volumes_Å3": {"N": 13.1, "H": 5.2, "Co": 9.2, "C": 9.6, "O": 15.6}}, "structure": {"cell": {"a": 6.878, "b": 8.55, "c": 8.764, "alpha": 101.4, "beta": 113.14, "gamma": 103.94}, "sites": [["N", "2i", 0.1297, 0.9864, 0.2542], ["N", "2i", 0.2664, 0.0654, 0.5445], ["H", "2i", 0.0682, 0.6479, 0.0715], ["H", "2i", 0.1678, 0.4479, 0.2355], ["H", "2i", 0.1806, 0.2349, 0.4011], ["H", "2i", 0.2781, 0.9775, 0.9033], ["H", "2i", 0.3231, 0.5389, 0.5578], ["H", "2i", 0.3142, 0.8452, 1.0019], ["H", "2i", 0.3213, 0.1374, 0.6714], ["H", "2i", 0.3015, 0.5189, 0.8538], ["H", "2i", 0.3829, 0.8296, 0.7271], ["H", "2i", 0.4781, 0.5395, 0.1698], ["Co", "1a", 0, 0, 0], ["C", "2i", 0.1348, 0.6863, 0.2129], ["C", "2i", 0.1668, 0.8498, 0.3082], ["C", "2i", 0.1901, 0.5758, 0.3056], ["C", "2i", 0.1911, 0.1107, 0.3988], ["C", "2i", 0.2537, 0.8987, 0.4922], ["C", "2i", 0.2775, 0.6271, 0.489], ["C", "2i", 0.3116, 0.7895, 0.5857], ["C", "2i", 0.3798, 0.2798, 0.0179], ["C", "2i", 0.4802, 0.5332, 0.9222], ["O", "2i", 0.1961, 0.8776, 0.9235], ["O", "2i", 0.2492, 0.2369, 0.0818], ["O", "2i", 0.4052, 0.1758, 0.9074]], "relaxed_in": "r²SCAN+rVV10", "starting_structure": "a measured one from the Crystallography Open Database"}, "ground_state": {"method": "r²SCAN+rVV10", "program": "our DFT code", "energy_above_hull_meV_per_atom": 137, "magnetic_order": "ferromagnetic", "kind_of_order_is_decided_in_this_method": false}, "notes_on_the_results": {"notes": ["The remaining notes are on the crystal's structure and ground state.", "The magnetic order is undecided, since the lowest states are too close to rank with confidence."]}, "run_times": {"this_property": ["Our DFT code, r²SCAN+rVV10 single point with Bader charges (49 atoms, 120 k-points, spin-polarised): 2.0 min on 16 vCPUs (AMD EPYC)."]}}